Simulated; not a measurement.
{"formula": "Sc2Ag3Zn4", "space_group": "P-3m1", "property": "Bader charges", "method": {"name": "r²SCAN, with Bader's analysis of the density", "program": "our DFT code", "known_error": "In our tests on over 100 crystals, our DFT code's and VASP's mean charges of an element differed by 0.01 e in the median, and by about 0.3 e at most, in perchlorates, where our DFT code's match a calculation with all the electrons."}, "notes": ["Sites are numbered by element in the order of the structure's list, and are given only where an element's atoms differ by 0.05 e or more.", "A Bader charge is not an oxidation state: in a salt it's usually smaller, and in an alloy it also counts how the atoms share the space.", "Our own script averages the atoms' charges, and gives any maximum of the density on a bond between two like atoms of a non-metal or metalloid to those atoms.", "Electrons between the atoms, as in an electride, count as an atom's unless the density has a maximum there."], "values": {"mean_charges_e": {"Sc": 1.5, "Ag": -0.63, "Zn": -0.28}, "charges_of_unlike_sites_e": {"Zn1": -0.21, "Zn2": -0.35}, "mean_basin_volumes_Å3": {"Sc": 11.5, "Ag": 20.2, "Zn": 16.5}}, "structure": {"cell": {"a": 4.536, "c": 8.405}, "sites": [["Sc", "2d", "1/3", "2/3", 0.2265], ["Ag", "1a", 0, 0, 0], ["Ag", "2d", "1/3", "2/3", 0.5787], ["Zn", "2c", 0, 0, 0.3499], ["Zn", "2d", "1/3", "2/3", 0.8994]], "relaxed_in": "r²SCAN", "starting_structure": "a calculated one from the Alexandria database"}, "ground_state": {"method": "r²SCAN", "program": "our DFT code", "energy_above_hull_meV_per_atom": 59, "magnetic_order": "none"}, "run_times": {"this_property": ["Our DFT code, r²SCAN single point with Bader charges (9 atoms, 726 k-points): 29 s on 4 vCPUs (AMD EPYC)."]}}